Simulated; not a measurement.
{"formula": "NbFe4Ir", "space_group": "F-43m", "property": "magnetocrystalline anisotropy and orbital moments", "method": {"name": "r²SCAN with spin–orbit coupling, by second variation with a local stand-in for r²SCAN's exchange–correlation kernel in the spins' response", "program": "dft", "known_error": "We haven't tested its orbital moments against measurements."}, "notes": ["Orbital moments are means over a site's atoms, within atomic spheres, in second variation, and positive where parallel to the atom's spin.", "The finest k-mesh has 512 points, with 55 empty bands and a smearing of 0.1 eV.", "The remaining notes are on the crystal's structure and ground state.", "r²SCAN puts the magnetic metals Cr, Fe and Co too low in energy beside many of their compounds, so one that has been made can seem unstable, most of all where that element is among its competing phases.", "r²SCAN can give a metal moments that are too large, or that the real one lacks, and can choose the wrong order."], "values": {"anisotropy_constant_MJ_per_m3": null, "spin_magnetisation_T": 1.51, "orbital_moments_μB": {"spins along a": {"Nb": -0.054, "Fe": 0.092, "Ir": 0.139}}}, "structure": {"cell": {"a": 6.784}, "sites": [["Nb", "4a", 0, 0, 0], ["Fe", "16e", 0.6248, 0.6248, 0.6248], ["Ir", "4c", 0.25, 0.25, 0.25]], "relaxed_in": "r²SCAN", "starting_structure": "a calculated one from the Alexandria database"}, "ground_state": {"method": "r²SCAN", "program": "dft", "energy_above_hull_meV_per_atom": 67, "magnetic_order": "ferrimagnetic"}, "notes_on_the_results": {"notes": ["Spin–orbit coupling is added to the collinear state by second variation. In r²SCAN the spin moments within atomic spheres are Nb −0.61, Fe 2.66, Ir 0.66 μB.", "The crystal and its order are cubic, so to second order in the coupling no direction is favoured. The fourth-order constant that is left isn't calculated. In a metal it is usually some hundredths of a MJ/m³, but can be much more where an atom has a large orbital moment."]}, "run_times": {"this_property": ["r²SCAN single point with force-theorem magnetic anisotropy (6 atoms, 8×8×8 k-mesh, spin-polarised): 44 s on 4 vCPUs (AMD EPYC)."]}}